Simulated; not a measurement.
{"formula": "Cs3AcSb2O6", "space_group": "P-3m1", "property": "Mössbauer parameters", "of": {"nucleus": "121Sb"}, "method": {"name": "r²SCAN+rVV10", "program": "dft", "known_error": "In our tests its isomer shifts missed 16 measured ones by 0.5 mm/s on average, and its quadrupole couplings missed 83 measured ones of various elements, three of them Sb's, by 10% in the median."}, "notes": ["The parameters are for atoms at rest. Velocities are for the γ ray of 37.13 keV. The coupling is eQVzz, for the ground level's tabulated quadrupole moment Q of −543 mb (Stone, IAEA, INDC(NDS)-0833, 2021).", "The isomer shift is against InSb, from the density at the nucleus by a straight line that is fitted to the measured shifts of 16 sites. In our tests that line put InSb itself at +0.47 mm/s, and not at zero. How well it ranks similar crystals hasn't been tested.", "Spin–orbit coupling is left out, which can move the gradients at and beside Sb. In our tests it moved some heavy elements' by next to nothing, and Bi's in Bi₂Se₃ by over half.", "The remaining notes are on the crystal's structure and ground state.", "The gap in r²SCAN+rVV10 is typically 20 to 30% too narrow, by our tests."], "values": {"sites": {"Sb": {"isomer_shift_mm_per_s": 0.62, "quadrupole_coupling_mm_per_s": 13.03, "Vzz_1e21_V_per_m2": -29.7, "asymmetry": 0, "Vzz_axis": "along c"}}}, "structure": {"cell": {"a": 6.439, "c": 7.886}, "sites": [["Cs", "1a", 0, 0, 0], ["Cs", "2d", "1/3", "2/3", 0.3362], ["Ac", "1b", 0, 0, 0.5], ["Sb", "2d", "1/3", "2/3", 0.8031], ["O", "6i", 0.1805, 0.8195, 0.6857]], "relaxed_in": "r²SCAN+rVV10", "starting_structure": "a calculated one from the Alexandria database"}, "ground_state": {"method": "r²SCAN+rVV10", "program": "dft", "energy_above_hull_meV_per_atom": 0, "magnetic_order": "none"}, "notes_on_the_results": {"notes": ["By Löwdin's projections, Sb's valence shell holds 1.44 s and 2.13 p electrons, of which the p orbital along the axis of Vzz holds 0.97 electrons, and the two across it 0.58 each on average. These counts move charge from anions to cations, so they compare only between sites with like neighbours, and to about 0.03 electron. In our tests such counts followed large changes of a gradient, but not always those of about 10%. In a few test crystals an s electron was worth about −19 mm/s of shift, and a p electron +1."]}, "run_times": {"this_property": ["r²SCAN+rVV10 single point with electric field gradients (12 atoms, 144 k-points): 31 s on 4 vCPUs (Intel Xeon).", "r²SCAN+rVV10 single point (12 atoms, 144 k-points): 40 s on 4 vCPUs (Intel Xeon).", "Together these used 4.7 vCPU-minutes."]}}